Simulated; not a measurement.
{"formula": "KBe2H5", "space_group": "C2", "property": "electric field gradients and quadrupole couplings", "method": {"name": "r²SCAN", "program": "dft", "known_error": "In our tests on 74 crystals, 83 quadrupole couplings of various elements lay typically 10% from the measured ones, and within 25% four times in five, though small ones can be far off."}, "notes": ["The gradients are for atoms at rest. Vzz is the tensor's principal value of largest size. A coupling is the size of eQVzz/h, for the isotope's tabulated quadrupole moment Q (Stone, IAEA, INDC(NDS)-0833, 2021). A site's number counts its element's sites in the structure's order.", "Our tests had no ²H.", "The remaining notes are on the crystal's structure and ground state.", "The gap in r²SCAN is typically 20 to 30% too narrow, by our tests."], "structure": {"cell": {"a": 7.417, "b": 4.142, "c": 5.722, "beta": 92.88}, "sites": [["K", "2a", 0, 0, 0], ["Be", "4c", 0.1663, 0.5838, 0.5781], ["H", "2b", 0, 0.7473, 0.5], ["H", "4c", 0.1629, 0.4816, 0.8104], ["H", "4c", 0.2002, 0.3414, 0.406]], "relaxed_in": "r²SCAN", "starting_structure": "a guess, made by putting other elements into another crystal's structure, and relaxing or resizing it with learned potentials"}, "values": {"sites": {"K": {"Vzz_1e21_V_per_m2": 1.13, "asymmetry": 0.23, "Vzz_axis": "along c", "isotope": "39K", "quadrupole_coupling_size_MHz": 1.65, "highest_NQR_line_MHz": 0.83}, "Be": {"Vzz_1e21_V_per_m2": -0.47, "asymmetry": 0.3, "isotope": "9Be", "quadrupole_coupling_size_MHz": 0.607, "highest_NQR_line_MHz": 0.308}, "H1": {"Vzz_1e21_V_per_m2": 1.25, "asymmetry": 0.35, "isotope": "2H", "quadrupole_coupling_size_MHz": 0.086, "highest_NQR_line_MHz": 0.072}, "H2": {"Vzz_1e21_V_per_m2": 0.98, "asymmetry": 0.02, "isotope": "2H", "quadrupole_coupling_size_MHz": 0.067, "highest_NQR_line_MHz": 0.051}, "H3": {"Vzz_1e21_V_per_m2": 1.34, "asymmetry": 0.31, "isotope": "2H", "quadrupole_coupling_size_MHz": 0.092, "highest_NQR_line_MHz": 0.077}}}, "ground_state": {"method": "r²SCAN", "program": "dft", "energy_above_hull_meV_per_atom": 0, "magnetic_order": "none"}, "run_times": {"this_property": ["r²SCAN single point with electric field gradients (8 atoms, 480 k-points): 8 s on 4 vCPUs (Intel Xeon)."]}}